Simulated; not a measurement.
{"material": "amorphous Hf₀.₉Al₀.₁O₁.₉₅ on Ge", "family": "amorphous insulators on silicon, germanium and other cubic channels", "design": {"channel": "Ge", "host": "Hf", "guest": "Al", "share": 0.1, "nitrogen": 0}, "what": "one periodic stack of amorphous Hf₀.₉Al₀.₁O₁.₉₅ and Ge(001), with two interfaces", "formula": "Al4Hf38Ge88O98", "method": "A stack is periodic, with two abrupt interfaces on Ge(001), and has no native oxide, interlayer, hydrogen or fixed charge. The insulator has just enough extra anions to take the electrons of the faces' cut bonds. The insulator was melted and quenched between the faces by the learned potential PET-MAD, with every mass set to 25 u, under restraints that keep the channel whole, its back bonds free of anions, the anions apart and the film unpolarised. Then r²SCAN relaxed it for up to about eight steps at one k-point, with the channel's inner planes held, and lined up the two sides by the potentials at their atoms. The insulator's edges are medians over 6 cells of the glass alone, which PET-MAD quenched and r²SCAN relaxed. They are from PBE0 with 1/ε∞ of exact exchange, in one snapshot of PET-MAD's zero-point and 300 K vibrations. The channel's edges are HSE06's at r²SCAN's lattice, with the valence edge raised as spin–orbit coupling raises r²SCAN's. The code is our DFT code, but for the channel's lattice and spin–orbit shift and the glass's ε∞, which are VASP's.", "check_against_measurements": {"summary": "This method failed its check, against internal photoemission from one group on 12 channels and photoemission from seven groups on silicon. Between channels, a change in the insulator's conduction edge over the channel's valence edge was 0.68 eV off (root mean square), where 0.5 was allowed and predicting no change gives 0.70. A change of insulator was 0.69 eV off for electrons, against 0.64, and 0.87 for holes, against 0.92. Without silica, both were about twice as far off as predicting no change. Against internal photoemission, the conduction edges of insulators other than silica lay 0.5 eV too low on silicon, on average, and 0.5 eV too high on germanium. Barriers for holes were 0.7 eV too high on average, and Al₂O₃'s and HfO₂'s on silicon 0.9 to 2.3 eV too high. Nine of the alloy channels weren't compared, SiGe among them. The channel's gap, which the barrier for electrons subtracts, is unchecked, as are the density, the permittivity and the bonds.", "properties": {}}, "caveats": ["The potential feels no long-range field, and it sets where the ions near the interface end up, and so the interface's dipole. Melting eight pairs again in r²SCAN moved their mean barriers by up to 0.7 eV, and the standard errors leave that out.", "A stack has a gap if r²SCAN gives it over 0.3 eV at its one k-point. The others are averaged in, and the mean is unsound if they are the majority.", "By our own rule, a cell is partly crystallised if its cations' strongest Bragg peak is over half a perfect crystal's. Glassy ones have 0.15 to 0.4 of it, and some lie between.", "The hybrid's gaps of these glasses can miss those of real films by about 2 eV either way. Silica's is 9.9 eV against a measured 8.9 (Afanas'ev and Stesmans, 2000)."], "against_photoemission": "This very pair wasn't compared. In the check's HfO₂ on Ge, the insulator's conduction edge over the channel's valence edge is 0.52 eV above one group's measured value, and the barrier for holes is within 0.1 eV of what follows from that group's gap of the insulator. This design may miss by another amount.", "this_stack": {"electron_barrier_ev": 2.54, "hole_barrier_ev": 2.908, "r2scan_gap_at_one_k_point_ev": 0.759}, "mean_of_all_stacks": {"electron_barrier_ev": 2.738, "hole_barrier_ev": 2.711, "percent_with_a_gap": 80.0}, "partly_crystallised": false, "strongest_bragg_peak_of_the_cations": 0.249, "mean_atom_of_the_channel_faces": {"bonds_to_insulator_anions": 2.0, "bonds_to_insulator_cations": 0.0, "bonds_along_the_face": 0.0, "share_with_under_four_bonds": 0.0}, "largest_force_left_ev_angstrom": 0.181, "quench_ps": 13.8, "structure_from_learned_potential": {"lattice_angstrom": [[11.361, 0.0, 0.0], [0.0, 11.361, 0.0], [0.0, 0.0, 30.742]], "sites_fractional": [["Ge", 0.0056, 0.0193, 0.467], ["Ge", 0.2249, 0.2184, 0.4765], ["Ge", 0.0413, 0.5187, 0.4616], ["Ge", 0.2281, 0.7422, 0.4601], ["Ge", 0.5362, 0.0122, 0.4631], ["Ge", 0.7292, 0.2439, 0.4578], ["Ge", 0.5129, 0.5133, 0.4529], ["Ge", 0.7351, 0.7191, 0.466], ["Ge", 0.1426, 0.3677, 0.4196], ["Ge", 0.3718, 0.1179, 0.4239], ["Ge", 0.1133, 0.8805, 0.4175], ["Ge", 0.3756, 0.6385, 0.4144], ["Ge", 0.6224, 0.3741, 0.4095], ["Ge", 0.8786, 0.1321, 0.4175], ["Ge", 0.6367, 0.8687, 0.4169], ["Ge", 0.8824, 0.6182, 0.4191], ["Ge", 0.0051, 0.2548, 0.3717], ["Ge", 0.2487, 0.9994, 0.3727], ["Ge", 0.9961, 0.7505, 0.3711], ["Ge", 0.2558, 0.5007, 0.3708], ["Ge", 0.4905, 0.2435, 0.3709], ["Ge", 0.7566, 0.002, 0.3711], ["Ge", 0.5037, 0.7564, 0.3693], ["Ge", 0.7546, 0.5014, 0.3697], ["Ge", 0.125, 0.125, 0.3234], ["Ge", 0.375, 0.375, 0.3234], ["Ge", 0.125, 0.625, 0.3234], ["Ge", 0.375, 0.875, 0.3234], ["Ge", 0.625, 0.125, 0.3234], ["Ge", 0.875, 0.375, 0.3234], ["Ge", 0.625, 0.625, 0.3234], ["Ge", 0.875, 0.875, 0.3234], ["Ge", 0.0, 0.0, 0.2772], ["Ge", 0.25, 0.25, 0.2772], ["Ge", 0.0, 0.5, 0.2772], ["Ge", 0.25, 0.75, 0.2772], ["Ge", 0.5, 0.0, 0.2772], ["Ge", 0.75, 0.25, 0.2772], ["Ge", 0.5, 0.5, 0.2772], ["Ge", 0.75, 0.75, 0.2772], ["Ge", 0.125, 0.375, 0.231], ["Ge", 0.375, 0.125, 0.231], ["Ge", 0.125, 0.875, 0.231], ["Ge", 0.375, 0.625, 0.231], ["Ge", 0.625, 0.375, 0.231], ["Ge", 0.875, 0.125, 0.231], ["Ge", 0.625, 0.875, 0.231], ["Ge", 0.875, 0.625, 0.231], ["Ge", 0.0, 0.25, 0.1848], ["Ge", 0.25, 0.0, 0.1848], ["Ge", 0.0, 0.75, 0.1848], ["Ge", 0.25, 0.5, 0.1848], ["Ge", 0.5, 0.25, 0.1848], ["Ge", 0.75, 0.0, 0.1848], ["Ge", 0.5, 0.75, 0.1848], ["Ge", 0.75, 0.5, 0.1848], ["Ge", 0.125, 0.125, 0.1386], ["Ge", 0.375, 0.375, 0.1386], ["Ge", 0.125, 0.625, 0.1386], ["Ge", 0.375, 0.875, 0.1386], ["Ge", 0.625, 0.125, 0.1386], ["Ge", 0.875, 0.375, 0.1386], ["Ge", 0.625, 0.625, 0.1386], ["Ge", 0.875, 0.875, 0.1386], ["Ge", 0.9987, 0.995, 0.0919], ["Ge", 0.2584, 0.2475, 0.0899], ["Ge", 0.0042, 0.4952, 0.0897], ["Ge", 0.2457, 0.7575, 0.0934], ["Ge", 0.4999, 0.9966, 0.0905], ["Ge", 0.7532, 0.2476, 0.0944], ["Ge", 0.4971, 0.4981, 0.0932], ["Ge", 0.7559, 0.7484, 0.0903], ["Ge", 0.1392, 0.3747, 0.0431], ["Ge", 0.3767, 0.1159, 0.0408], ["Ge", 0.1234, 0.8742, 0.0437], ["Ge", 0.3741, 0.6353, 0.0514], ["Ge", 0.6203, 0.3608, 0.0502], ["Ge", 0.8768, 0.1259, 0.0487], ["Ge", 0.6287, 0.8741, 0.045], ["Ge", 0.8818, 0.6223, 0.0417], ["Ge", 0.0197, 0.2299, 0.0039], ["Ge", 0.2227, 0.0172, 0.9956], ["Ge", 0.0383, 0.7183, 0.9955], ["Ge", 0.2564, 0.5237, 0.0011], ["Ge", 0.5324, 0.2141, 0.9953], ["Ge", 0.7431, 0.0146, 0.0011], ["Ge", 0.5123, 0.7336, 0.0022], ["Ge", 0.7217, 0.5061, 0.0063], ["Hf", 0.748, 0.6357, 0.8695], ["O", 0.8616, 0.5812, 0.918], ["O", 0.6604, 0.3683, 0.6328], ["O", 0.0077, 0.4446, 0.5095], ["O", 0.9892, 0.4353, 0.7001], ["Hf", 0.8389, 0.9665, 0.567], ["O", 0.1682, 0.5707, 0.6922], ["O", 0.8062, 0.6232, 0.6667], ["Hf", 0.0069, 0.9264, 0.6584], ["O", 0.101, 0.7683, 0.8558], ["Hf", 0.4122, 0.5598, 0.733], ["O", 0.0431, 0.7565, 0.6793], ["Hf", 0.6333, 0.7417, 0.7679], ["O", 0.3128, 0.9007, 0.8547], ["O", 0.5938, 0.2178, 0.8709], ["O", 0.6098, 0.5865, 0.7314], ["O", 0.9081, 0.6112, 0.8368], ["O", 0.9369, 0.2813, 0.8687], ["O", 0.8412, 0.2547, 0.6842], ["O", 0.112, 0.1162, 0.4908], ["Hf", 0.4603, 0.7575, 0.6605], ["O", 0.8034, 0.724, 0.7648], ["Al", 0.6071, 0.0896, 0.9042], ["Hf", 0.8786, 0.3985, 0.918], ["O", 0.3235, 0.4029, 0.7225], ["O", 0.1703, 0.9176, 0.6383], ["O", 0.0447, 0.4554, 0.9059], ["O", 0.4038, 0.0102, 0.5774], ["O", 0.9259, 0.1365, 0.7611], ["O", 0.679, 0.9126, 0.5996], ["O", 0.219, 0.8341, 0.7792], ["O", 0.7084, 0.4254, 0.9568], ["O", 0.8317, 0.9308, 0.9679], ["O", 0.372, 0.8067, 0.6095], ["O", 0.5105, 0.1778, 0.7278], ["Hf", 0.314, 0.0057, 0.6328], ["O", 0.3746, 0.6696, 0.867], ["O", 0.4518, 0.4187, 0.8789], ["Hf", 0.4066, 0.9099, 0.9097], ["O", 0.8618, 0.2991, 0.5935], ["O", 0.5717, 0.4636, 0.5567], ["O", 0.4596, 0.9336, 0.7714], ["O", 0.4633, 0.6668, 0.7858], ["O", 0.2591, 0.1651, 0.6254], ["O", 0.0495, 0.0989, 0.6775], ["O", 0.7134, 0.0775, 0.7152], ["Hf", 0.3178, 0.9964, 0.7991], ["O", 0.5959, 0.5992, 0.9884], ["O", 0.8967, 0.8344, 0.6102], ["O", 0.0936, 0.2742, 0.7313], ["O", 0.4137, 0.4353, 0.4861], ["Hf", 0.7526, 0.7951, 0.6461], ["O", 0.4807, 0.4261, 0.7867], ["O", 0.6186, 0.3823, 0.7101], ["O", 0.7887, 0.5025, 0.5658], ["O", 0.0033, 0.761, 0.9411], ["O", 0.5916, 0.5932, 0.8969], ["Hf", 0.0465, 0.9314, 0.8385], ["O", 0.1575, 0.5526, 0.8491], ["O", 0.3244, 0.3967, 0.5934], ["O", 0.4744, 0.5745, 0.6685], ["O", 0.1166, 0.1249, 0.9795], ["Hf", 0.249, 0.7009, 0.8257], ["O", 0.9232, 0.2989, 0.9683], ["O", 0.6256, 0.6739, 0.6193], ["O", 0.3697, 0.5025, 0.9632], ["O", 0.4299, 0.9458, 0.6776], ["O", 0.5406, 0.2356, 0.5582], ["Hf", 0.6493, 0.625, 0.5528], ["Hf", 0.9942, 0.5879, 0.6682], ["Al", 0.8993, 0.6083, 0.7782], ["O", 0.6291, 0.1325, 0.475], ["Al", 0.9107, 0.8807, 0.9244], ["O", 0.1392, 0.0538, 0.808], ["O", 0.0158, 0.5608, 0.6072], ["O", 0.5328, 0.9533, 0.5169], ["Hf", 0.6614, 0.4329, 0.7702], ["O", 0.6829, 0.9284, 0.7765], ["O", 0.1335, 0.6329, 0.4823], ["Hf", 0.1471, 0.4502, 0.7441], ["Hf", 0.7238, 0.9164, 0.8451], ["O", 0.761, 0.3206, 0.5051], ["O", 0.8367, 0.899, 0.688], ["O", 0.6411, 0.1084, 0.9663], ["O", 0.7407, 0.1131, 0.561], ["O", 0.078, 0.3148, 0.6008], ["O", 0.2699, 0.258, 0.5308], ["O", 0.5784, 0.1226, 0.6396], ["O", 0.7513, 0.2812, 0.7855], ["Hf", 0.6578, 0.2269, 0.6818], ["Hf", 0.7675, 0.2434, 0.8487], ["O", 0.3889, 0.1597, 0.8206], ["O", 0.9381, 0.0565, 0.6097], ["Hf", 0.8443, 0.9791, 0.7468], ["Hf", 0.4029, 0.2412, 0.8804], ["Hf", 0.5257, 0.4683, 0.9375], ["O", 0.6095, 0.8152, 0.6978], ["O", 0.3458, 0.7246, 0.7074], ["Hf", 0.9159, 0.3189, 0.745], ["O", 0.2344, 0.2789, 0.8829], ["O", 0.2793, 0.8218, 0.5054], ["Hf", 0.4078, 0.8425, 0.5463], ["Hf", 0.6469, 0.5237, 0.6653], ["O", 0.0165, 0.4023, 0.7923], ["O", 0.498, 0.7016, 0.5405], ["Hf", 0.3691, 0.2684, 0.7633], ["O", 0.8266, 0.4823, 0.7559], ["O", 0.6428, 0.7621, 0.8351], ["O", 0.2555, 0.5936, 0.7699], ["O", 0.0003, 0.9752, 0.8953], ["Hf", 0.1148, 0.3706, 0.8495], ["O", 0.6638, 0.5594, 0.816], ["O", 0.8157, 0.8064, 0.8864], ["O", 0.9271, 0.9622, 0.5114], ["O", 0.581, 0.9411, 0.8869], ["O", 0.7566, 0.0754, 0.8765], ["Hf", 0.7014, 0.33, 0.5662], ["Hf", 0.1005, 0.1022, 0.7419], ["O", 0.2814, 0.1134, 0.7451], ["Hf", 0.4266, 0.367, 0.5455], ["O", 0.1458, 0.6147, 0.9757], ["Hf", 0.9562, 0.4396, 0.5694], ["Hf", 0.1668, 0.7293, 0.7261], ["O", 0.2716, 0.9439, 0.9498], ["Hf", 0.5485, 0.0011, 0.723], ["O", 0.4402, 0.0881, 0.9139], ["O", 0.7461, 0.4028, 0.8733], ["O", 0.038, 0.629, 0.7555], ["O", 0.7562, 0.7495, 0.5221], ["Hf", 0.0243, 0.6257, 0.8877], ["Hf", 0.4912, 0.5617, 0.8409], ["Al", 0.2261, 0.2799, 0.5909], ["O", 0.4876, 0.293, 0.949], ["O", 0.8879, 0.935, 0.8121], ["O", 0.4689, 0.793, 0.9531], ["O", 0.2357, 0.3484, 0.7972], ["O", 0.0259, 0.9359, 0.7319], ["Hf", 0.578, 0.066, 0.579], ["O", 0.6339, 0.5945, 0.4806], ["Hf", 0.9662, 0.2145, 0.6379]]}, "structure_after_r2scan": {"lattice_angstrom": [[11.361, 0.0, 0.0], [0.0, 11.361, 0.0], [0.0, 0.0, 30.742]], "sites_fractional": [["Ge", 0.0075, 0.0082, 0.4627], ["Ge", 0.2184, 0.2151, 0.4702], ["Ge", 0.0349, 0.518, 0.4594], ["Ge", 0.2246, 0.7399, 0.4574], ["Ge", 0.5249, 0.0142, 0.4575], ["Ge", 0.7233, 0.2419, 0.4615], ["Ge", 0.5139, 0.5177, 0.4515], ["Ge", 0.7304, 0.7242, 0.4664], ["Ge", 0.1358, 0.3685, 0.418], ["Ge", 0.3657, 0.1185, 0.4201], ["Ge", 0.1151, 0.8769, 0.4135], ["Ge", 0.3756, 0.6395, 0.4136], ["Ge", 0.6273, 0.3758, 0.4111], ["Ge", 0.8726, 0.1293, 0.4199], ["Ge", 0.6339, 0.8702, 0.4161], ["Ge", 0.8782, 0.6221, 0.4195], ["Ge", 0.0001, 0.251, 0.3714], ["Ge", 0.2476, 0.9985, 0.3696], ["Ge", 0.9938, 0.7482, 0.3693], ["Ge", 0.2551, 0.4997, 0.3702], ["Ge", 0.4928, 0.2466, 0.3707], ["Ge", 0.7559, 0.0018, 0.3705], ["Ge", 0.5033, 0.7559, 0.3681], ["Ge", 0.7539, 0.5028, 0.369], ["Ge", 0.125, 0.125, 0.3234], ["Ge", 0.375, 0.375, 0.3234], ["Ge", 0.125, 0.625, 0.3234], ["Ge", 0.375, 0.875, 0.3234], ["Ge", 0.625, 0.125, 0.3234], ["Ge", 0.875, 0.375, 0.3234], ["Ge", 0.625, 0.625, 0.3234], ["Ge", 0.875, 0.875, 0.3234], ["Ge", 0.0, 0.0, 0.2772], ["Ge", 0.25, 0.25, 0.2772], ["Ge", 0.0, 0.5, 0.2772], ["Ge", 0.25, 0.75, 0.2772], ["Ge", 0.5, 0.0, 0.2772], ["Ge", 0.75, 0.25, 0.2772], ["Ge", 0.5, 0.5, 0.2772], ["Ge", 0.75, 0.75, 0.2772], ["Ge", 0.125, 0.375, 0.231], ["Ge", 0.375, 0.125, 0.231], ["Ge", 0.125, 0.875, 0.231], ["Ge", 0.375, 0.625, 0.231], ["Ge", 0.625, 0.375, 0.231], ["Ge", 0.875, 0.125, 0.231], ["Ge", 0.625, 0.875, 0.231], ["Ge", 0.875, 0.625, 0.231], ["Ge", 0.0, 0.25, 0.1848], ["Ge", 0.25, 0.0, 0.1848], ["Ge", 0.0, 0.75, 0.1848], ["Ge", 0.25, 0.5, 0.1848], ["Ge", 0.5, 0.25, 0.1848], ["Ge", 0.75, 0.0, 0.1848], ["Ge", 0.5, 0.75, 0.1848], ["Ge", 0.75, 0.5, 0.1848], ["Ge", 0.125, 0.125, 0.1386], ["Ge", 0.375, 0.375, 0.1386], ["Ge", 0.125, 0.625, 0.1386], ["Ge", 0.375, 0.875, 0.1386], ["Ge", 0.625, 0.125, 0.1386], ["Ge", 0.875, 0.375, 0.1386], ["Ge", 0.625, 0.625, 0.1386], ["Ge", 0.875, 0.875, 0.1386], ["Ge", 0.9962, 0.9967, 0.0918], ["Ge", 0.2565, 0.2495, 0.0903], ["Ge", 0.0025, 0.4968, 0.0897], ["Ge", 0.244, 0.7589, 0.0936], ["Ge", 0.4988, 0.9967, 0.091], ["Ge", 0.7517, 0.2493, 0.0946], ["Ge", 0.4957, 0.4992, 0.0934], ["Ge", 0.7554, 0.7492, 0.0903], ["Ge", 0.1361, 0.3761, 0.0429], ["Ge", 0.3738, 0.1161, 0.0413], ["Ge", 0.1197, 0.8755, 0.043], ["Ge", 0.373, 0.6367, 0.0516], ["Ge", 0.6185, 0.3624, 0.0499], ["Ge", 0.8749, 0.129, 0.0479], ["Ge", 0.6277, 0.8749, 0.0448], ["Ge", 0.8796, 0.6231, 0.0404], ["Ge", 0.0159, 0.2342, 0.0029], ["Ge", 0.2174, 0.0209, 0.996], ["Ge", 0.0338, 0.7209, 0.9937], ["Ge", 0.2526, 0.5273, 0.0022], ["Ge", 0.529, 0.2157, 0.9968], ["Ge", 0.7423, 0.0158, 0.0009], ["Ge", 0.5098, 0.7355, 0.0023], ["Ge", 0.7173, 0.5076, 0.0061], ["Hf", 0.7319, 0.6459, 0.8678], ["O", 0.8476, 0.5839, 0.9135], ["O", 0.6453, 0.3948, 0.6344], ["O", 0.9941, 0.4466, 0.507], ["O", 0.9785, 0.4398, 0.7028], ["Hf", 0.8314, 0.9258, 0.5557], ["O", 0.1562, 0.5694, 0.6925], ["O", 0.7967, 0.6324, 0.6694], ["Hf", 0.0123, 0.9175, 0.6478], ["O", 0.0939, 0.767, 0.8543], ["Hf", 0.39, 0.57, 0.73], ["O", 0.0567, 0.7504, 0.6646], ["Hf", 0.5957, 0.7542, 0.7696], ["O", 0.3138, 0.9059, 0.8548], ["O", 0.585, 0.2153, 0.8699], ["O", 0.5837, 0.5915, 0.7345], ["O", 0.889, 0.6264, 0.8318], ["O", 0.9268, 0.2819, 0.8675], ["O", 0.8339, 0.2508, 0.6812], ["O", 0.1101, 0.1102, 0.4851], ["Hf", 0.4504, 0.766, 0.6585], ["O", 0.7679, 0.7446, 0.7622], ["Al", 0.6013, 0.0927, 0.9056], ["Hf", 0.8674, 0.4009, 0.9164], ["O", 0.3189, 0.4052, 0.7217], ["O", 0.1537, 0.9352, 0.6125], ["O", 0.0312, 0.4595, 0.9028], ["O", 0.4134, 0.0108, 0.5777], ["O", 0.9213, 0.1186, 0.7516], ["O", 0.6661, 0.9169, 0.6019], ["O", 0.2067, 0.8337, 0.7819], ["O", 0.7056, 0.4284, 0.956], ["O", 0.8304, 0.9378, 0.9657], ["O", 0.3602, 0.8088, 0.6077], ["O", 0.504, 0.1859, 0.7209], ["Hf", 0.3017, 0.0099, 0.6264], ["O", 0.3567, 0.654, 0.8679], ["O", 0.4429, 0.4129, 0.8814], ["Hf", 0.4017, 0.914, 0.9106], ["O", 0.8369, 0.2972, 0.592], ["O", 0.5494, 0.4726, 0.5569], ["O", 0.4475, 0.9154, 0.7688], ["O", 0.4333, 0.6626, 0.7881], ["O", 0.2617, 0.172, 0.6193], ["O", 0.039, 0.0951, 0.6696], ["O", 0.6927, 0.0666, 0.7052], ["Hf", 0.3077, 0.991, 0.7977], ["O", 0.5929, 0.6013, 0.9876], ["O", 0.8817, 0.8157, 0.6079], ["O", 0.088, 0.2682, 0.7266], ["O", 0.408, 0.4415, 0.4824], ["Hf", 0.7439, 0.8052, 0.6474], ["O", 0.4777, 0.4103, 0.7901], ["O", 0.6308, 0.3883, 0.7113], ["O", 0.7731, 0.5062, 0.5637], ["O", 0.9952, 0.76, 0.9391], ["O", 0.5799, 0.5915, 0.8959], ["Hf", 0.0389, 0.9266, 0.8339], ["O", 0.1394, 0.5501, 0.8446], ["O", 0.2982, 0.4016, 0.5855], ["O", 0.4628, 0.5845, 0.6678], ["O", 0.1126, 0.1284, 0.9785], ["Hf", 0.2406, 0.6926, 0.8236], ["O", 0.9216, 0.3036, 0.9663], ["O", 0.6174, 0.6827, 0.6202], ["O", 0.364, 0.5026, 0.9638], ["O", 0.4197, 0.9583, 0.6733], ["O", 0.5269, 0.2372, 0.5511], ["Hf", 0.638, 0.6268, 0.5547], ["Hf", 0.9842, 0.5892, 0.6678], ["Al", 0.8723, 0.6323, 0.773], ["O", 0.5967, 0.15, 0.4653], ["Al", 0.9067, 0.8834, 0.9221], ["O", 0.1284, 0.0487, 0.8015], ["O", 0.997, 0.5355, 0.6087], ["O", 0.5107, 0.9579, 0.5108], ["Hf", 0.6559, 0.4354, 0.7722], ["O", 0.6629, 0.9571, 0.7789], ["O", 0.1318, 0.6293, 0.4789], ["Hf", 0.1407, 0.4418, 0.7403], ["Hf", 0.7159, 0.9247, 0.8445], ["O", 0.7469, 0.3109, 0.5109], ["O", 0.8523, 0.8965, 0.6884], ["O", 0.6367, 0.1108, 0.9673], ["O", 0.7292, 0.0511, 0.5343], ["O", 0.0566, 0.2903, 0.5913], ["O", 0.2612, 0.2549, 0.5244], ["O", 0.6413, 0.1709, 0.6177], ["O", 0.7497, 0.2794, 0.7838], ["Hf", 0.6562, 0.235, 0.6779], ["Hf", 0.7588, 0.2426, 0.8475], ["O", 0.3826, 0.1569, 0.8194], ["O", 0.9126, 0.0385, 0.6012], ["Hf", 0.8153, 0.9773, 0.7438], ["Hf", 0.3949, 0.2376, 0.8798], ["Hf", 0.5199, 0.4684, 0.9387], ["O", 0.5956, 0.8252, 0.6987], ["O", 0.3334, 0.7343, 0.7057], ["Hf", 0.9095, 0.3156, 0.7424], ["O", 0.2259, 0.277, 0.8802], ["O", 0.2704, 0.8226, 0.5024], ["Hf", 0.3959, 0.8462, 0.5441], ["Hf", 0.6383, 0.5391, 0.6703], ["O", 0.0097, 0.3919, 0.7898], ["O", 0.4943, 0.7126, 0.5377], ["Hf", 0.3642, 0.2706, 0.764], ["O", 0.8159, 0.4924, 0.757], ["O", 0.6249, 0.7757, 0.835], ["O", 0.2308, 0.5952, 0.767], ["O", 0.994, 0.9739, 0.8904], ["Hf", 0.1032, 0.3682, 0.848], ["O", 0.6451, 0.5711, 0.8152], ["O", 0.8074, 0.8118, 0.885], ["O", 0.9456, 0.9328, 0.5068], ["O", 0.5762, 0.9455, 0.8886], ["O", 0.7516, 0.078, 0.8773], ["Hf", 0.6723, 0.3376, 0.5716], ["Hf", 0.1005, 0.0945, 0.7335], ["O", 0.2822, 0.1106, 0.7431], ["Hf", 0.4103, 0.3684, 0.5407], ["O", 0.1423, 0.617, 0.9767], ["Hf", 0.9357, 0.4293, 0.5662], ["Hf", 0.1506, 0.7436, 0.7231], ["O", 0.2661, 0.947, 0.9502], ["Hf", 0.5274, 0.0084, 0.7221], ["O", 0.4337, 0.0911, 0.9157], ["O", 0.7334, 0.4007, 0.8707], ["O", 0.0026, 0.6677, 0.7467], ["O", 0.7503, 0.7623, 0.5232], ["Hf", 0.008, 0.6282, 0.8826], ["Hf", 0.4768, 0.5513, 0.8421], ["Al", 0.2093, 0.2778, 0.584], ["O", 0.4848, 0.2934, 0.9505], ["O", 0.88, 0.9306, 0.807], ["O", 0.4645, 0.7934, 0.9531], ["O", 0.2283, 0.3466, 0.7954], ["O", 0.095, 0.9202, 0.7134], ["Hf", 0.5859, 0.0621, 0.5696], ["O", 0.6332, 0.5991, 0.4814], ["Hf", 0.9422, 0.1927, 0.6284]]}, "definitions": "The barrier for holes is the channel's valence edge less the insulator's, and that for electrons is the insulator's conduction edge less the channel's. By our own rule, the glass's valence edge passes over one filled level for every 20 anions, which in oxides usually puts it 0.2 to 0.7 eV under the highest, and with nitrogen can put it further. Its conduction edge passes over up to as many empty levels that are spread over fewer than ten atoms.", "run_times": ["r²SCAN and HSE06 on the channel's crystal in our DFT code (8 atoms): 44 s on 16 vCPUs (Intel Xeon).", "melt, quench and vibrations of the glass with PET-MAD, 6 runs (103 atoms): 2,058 to 2,235 s each on 4 vCPUs (AMD EPYC).", "r²SCAN relaxation of the glass in our DFT code, 6 runs (103 atoms): 117 to 565 s each on 16 vCPUs (AMD EPYC, Intel Xeon).", "levels of the glass in our DFT code, once with HSE06 and twice with dielectric-dependent PBE0, 6 runs (103 atoms): 446 to 1,844 s each on 16 vCPUs (AMD EPYC, Intel Xeon).", "melt and quench of the insulator on the channel with PET-MAD, 10 runs (228 atoms): 587 to 1,546 s each on 16 vCPUs (AMD EPYC, Intel Xeon).", "r²SCAN relaxation of the stack in our DFT code, 10 runs (228 atoms): 401 to 792 s each on 16 vCPUs (AMD EPYC, Intel Xeon)."]}